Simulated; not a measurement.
{"formula": "LaIn2GaBr6", "space_group": "R3", "property": "relaxed structure and formation energy", "method": {"name": "r²SCAN+rVV10", "program": "dft"}, "notes": ["A learned potential took the relaxation's first steps, and DFT finished it. No distortion of lower symmetry was looked for, except any that an order of spins or orbitals brings, so the crystal may be unstable against one.", "The hull is built from a list of measured and predicted phases of these elements, in the same method. Most of those were relaxed by a learned potential and then loosely by DFT, which in a few left the potential's cell as it was.", "A label such as In1 counts that element's sites, in the structure's order.", "Our list of phases has no other structure of this formula, so none was compared.", "The gap of a halide in r²SCAN+rVV10 is typically 25 to 35% too narrow, by our tests."], "caution": "Some of these results are doubtful; see the notes after them.", "values": {"formation_energy_eV_per_atom": -1.237, "energy_above_hull_meV_per_atom": 114, "cohesive_energy_eV_per_atom": 3.38, "band_gap_eV": 2.97, "gap_is_direct": true, "least_direct_gap_eV": 2.97, "density_g_per_cm3": 4.27, "volume_Å3_per_atom": 35.66, "magnetic_order": "none", "dimensions_of_bonding": 3, "is_polar": true, "nearest_neighbours_Å": {"La–Br": 2.93, "Ga–Br": 3.07, "In–Br": 3.22}, "neighbours": {"La": "6 Br (3 at 2.93 and 3 at 2.94 Å) [LaBr₆ octahedron, angles 82 to 101°]", "In1": "6 Br (3 at 3.22 and 3 at 3.36 Å)", "In2": "6 Br at 3.29 Å", "Ga": "6 Br (3 at 3.07 and 3 at 3.09 Å) [GaBr₆ octahedron, angles 78 to 112°]", "Br1": "1 La at 2.93 Å, 1 Ga at 3.09 Å and 2 In at 3.29 and 3.36 Å", "Br2": "1 La at 2.94 Å, 1 Ga at 3.07 Å and 2 In at 3.22 and 3.29 Å"}, "lowest_mixture_of_other_formulas": [{"formula": "LaIn2Br5", "space_group": "Pnma", "share_of_atoms": 0.6, "formation_energy_eV_per_atom": -1.522, "structure_is_from": "Alexandria"}, {"formula": "InGaBr3", "space_group": "P2_1/c", "share_of_atoms": 0.25, "formation_energy_eV_per_atom": -0.829, "structure_is_from": "OQMD"}, {"formula": "LaBr3", "space_group": "P6_3/m", "share_of_atoms": 0.1, "formation_energy_eV_per_atom": -2.301, "structure_is_from": "the Materials Project"}, {"formula": "Ga", "share_of_atoms": 0.05}], "energy_above_that_mixture_meV_per_atom": 114}, "structure": {"cell": {"a": 8.24, "c": 18.194}, "sites": [["La", "3a", 0, 0, 0], ["In", "3a", 0, 0, 0.2335], ["In", "3a", 0, 0, 0.7175], ["Ga", "3a", 0, 0, 0.4869], ["Br", "9b", 0.0157, 0.4108, 0.2603], ["Br", "9b", 0.054, 0.6488, 0.7723]], "relaxed_in": "r²SCAN+rVV10", "before_relaxation": {"source": "a calculated one from the Alexandria database", "space_group": "R3", "cell": {"a": 8.121, "c": 20.833}, "sites": [["La", "3a", 0, 0, 0], ["In", "3a", 0, 0, 0.2053], ["In", "3a", 0, 0, 0.7001], ["Ga", "3a", 0, 0, 0.4939], ["Br", "9b", 0.0041, 0.3976, 0.2608], ["Br", "9b", 0.0336, 0.6316, 0.7575]]}}, "notes_on_the_results": {"notes": ["The crystal's relaxation moved far from the starting structure.", "Through its 6 Br, La shares a face with 1 In, edges with 3 In, and corners with 3 In and 6 Ga. Through its 6 Br, In1 shares a face with 1 La, edges with 3 Ga, and corners with 3 La and 6 In (In–Br–In 111 to 126°). Through its 6 Br, In2 shares a face with 1 Ga, edges with 3 La, and corners with 6 In (In–Br–In 111 to 126°) and 3 Ga. Through its 6 Br, Ga shares a face with 1 In, edges with 3 In, and corners with 6 La and 3 In.", "The formation energy is relative to double hcp La, fcc In, α-Ga and solid Br₂.", "No moments survive from a start with parallel spins.", "The band gap is direct, at the zone-boundary point k = (0, 0, 1.5). Here k is in the reciprocal axes of the conventional cell."], "on_the_method": {"known_error": "On compounds with a large volume per atom in our tests, it missed measured formation enthalpies by 0.06 eV per atom and volumes by 1.7% on average. Its competing phases and elements may have used any of our builds. Put on one zero, their energies agreed within 0.13 meV per atom in nine of ten, but about one magnetic run in fifty ended in another state."}}, "run_times": {"relaxation_and_ground_state": ["The learned potential PET-MAD, first guess at the structure, which DFT may not use (10 atoms): 10 s on 4 vCPUs (AMD EPYC).", "r²SCAN+rVV10 single point (10 atoms, 3×3×3 k-mesh, spin-polarised): 15 s on 4 vCPUs (Intel Xeon).", "r²SCAN+rVV10 relaxation, 2 runs (10 atoms, 3×3×3 k-mesh): 9 s (2 steps) and 26 s (8 steps) on 4 vCPUs (Intel Xeon).", "r²SCAN+rVV10 relaxation (10 atoms, 5×5×5 k-mesh, 2 steps): 7 s on 16 vCPUs (Intel Xeon).", "r²SCAN+rVV10 single point with band energies (10 atoms, 3×3×3 k-mesh, bands at 48 k-points): 9 s on 16 vCPUs (Intel Xeon).", "r²SCAN+rVV10 single point with band energies (10 atoms, 3×3×3 k-mesh, bands at 18 k-points): 27 s on 4 vCPUs (Intel Xeon).", "Together these used 10 vCPU-minutes."]}}